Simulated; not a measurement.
{"formula": "C16H23NO8", "space_group": "P1", "property": "refractive index and optical absorption", "method": {"name": "r²SCAN+rVV10 by independent particles, moved to HSE06's gap, without excitons, local fields, phonons or spin–orbit coupling", "program": "dft", "known_error": "In our tests on three crystals of molecules or rare-gas atoms the refractive index was 6 to 9% too high, partly because their relaxed cells are denser than the measured ones."}, "notes": ["Local fields, which are strong in a molecule or a molecular ion, would lower the index most along its bonds, and can halve the birefringence, though they hardly changed a carbonate's.", "The onsets rest on HSE06's gap, which is too narrow in such crystals, and leave out excitons, which lower a real edge and so take back much of that error, or reverse it. In our two tests, that gap lay 0.3 and 0.4 eV above the measured edge of absorption.", "Coordinates of k are in the reciprocal axes of the conventional cell.", "The remaining notes are on the crystal's structure and ground state.", "In a crystal of molecules, the gap in r²SCAN+rVV10 was typically 35 to 45% narrower than by G₀W₀ in our tests."], "caution": "The crystal's structure or ground state is in some doubt; see the notes after the results.", "values": {"refractive_index_at_long_wavelengths": 1.62, "electronic_permittivity": 2.62, "refractive_index_at_589_nm": 1.64, "refractive_index_at_589_nm_by_polarisation": {"at 56° from b": 1.56, "at 34° from b": 1.63, "at 47° from a": 1.73}, "birefringence_at_long_wavelengths": 0.153, "birefringence_at_589_nm": 0.171, "abbe_number": 41, "onset_of_direct_absorption_at_1_per_μm_eV": 3.94, "onset_above_band_gap_eV": 0.01, "onset_of_direct_absorption_at_10_per_μm_eV": 4.86, "direct_absorption_at_589_nm_per_μm": 0, "efficiency_of_an_ideal_solar_cell_0.5_μm_thick_by_direct_absorption_percent": 0.0}, "structure": {"cell": {"a": 5.34, "b": 8.206, "c": 9.624, "alpha": 80.87, "beta": 85.3, "gamma": 76.67}, "sites": [["C", "1a", 0, 0, 0], ["C", "1a", 0.0121, 0.1674, 0.0446], ["C", "1a", 0.0439, 0.4298, 0.4235], ["C", "1a", 0.1812, 0.0886, 0.7601], ["C", "1a", 0.195, 0.2581, 0.8019], ["C", "1a", 0.2268, 0.24, 0.9601], ["C", "1a", 0.3854, 0.7144, 0.6486], ["C", "1a", 0.468, 0.7443, 0.3328], ["C", "1a", 0.4738, 0.8711, 0.4268], ["C", "1a", 0.4957, 0.6329, 0.7866], ["C", "1a", 0.6391, 0.724, 0.2252], ["C", "1a", 0.6586, 0.9848, 0.3687], ["C", "1a", 0.7315, 0.0667, 0.4844], ["C", "1a", 0.837, 0.3356, 0.4712], ["C", "1a", 0.8522, 0.8173, 0.192], ["C", "1a", 0.9636, 0.0183, 0.8432], ["H", "1a", 0.0352, 0.7287, 0.1734], ["H", "1a", 0.0411, 0.1498, 0.1577], ["H", "1a", 0.0182, 0.3524, 0.7731], ["H", "1a", 0.098, 0.4253, 0.3121], ["H", "1a", 0.1556, 0.0999, 0.647], ["H", "1a", 0.1794, 0.9059, 0.0262], ["H", "1a", 0.216, 0.3693, 0.4823], ["H", "1a", 0.2299, 0.3617, 0.9913], ["H", "1a", 0.2788, 0.9474, 0.4405], ["H", "1a", 0.3272, 0.667, 0.3581], ["H", "1a", 0.3655, -0.0015, 0.7813], ["H", "1a", 0.3538, 0.3051, 0.7427], ["H", "1a", 0.3419, 0.6355, 0.8684], ["H", "1a", 0.4127, 0.1551, 0.9866], ["H", "1a", 0.5634, 0.0815, 0.2855], ["H", "1a", 0.5599, 0.1342, 0.5376], ["H", "1a", 0.6449, 0.6921, 0.8126], ["H", "1a", 0.5849, 0.5008, 0.778], ["H", "1a", 0.7782, 0.1059, 0.8195], ["H", "1a", 0.8442, 0.9703, 0.56], ["H", "1a", 0.8256, 0.2555, 0.0261], ["H", "1a", 0.9547, 0.896, 0.8147], ["H", "1a", 0.9819, 0.559, 0.4463], ["O", "1a", 0.1696, 0.7222, 0.6145], ["O", "1a", 0.4555, 0.5258, 0.1494], ["O", "1a", 0.5604, 0.782, 0.5625], ["O", "1a", 0.6462, 0.3856, 0.543], ["O", "1a", 0.7874, 0.9351, 0.0726], ["O", "1a", 0.8198, 0.5679, 0.0509], ["O", "1a", 0.8906, 0.8889, 0.3107], ["O", "1a", 0.8914, 0.1828, 0.4263], ["N", "1a", 0.6367, 0.597, 0.1357]], "relaxed_in": "r²SCAN+rVV10", "starting_structure": "a measured one from the Crystallography Open Database"}, "ground_state": {"method": "r²SCAN+rVV10", "program": "dft", "energy_above_hull_meV_per_atom": 260, "magnetic_order": "none"}, "notes_on_the_results": {"notes": ["Every transition is moved up by 1.21 eV, which makes the least direct gap 3.94 eV, as in HSE06. That is also its band gap, to within 0.02 eV.", "The transition across r²SCAN+rVV10's least direct gap, at the zone-boundary point k = (0.5, 0, 0), is weak: its Kane energy 2|p|²/m is 0.01 eV, as a mean over polarisations. No transition at that point up to 3.0 eV higher has a mean Kane energy of 1 eV.", "Some polarisation reaches 1 per μm at 3.94 eV, and each has done so by 4.93 eV. But they don't all reach it at once until 6.73 eV.", "Up to 11 eV, the mean ε₂, smoothed by 0.1 eV, has peaks of 0.90 at 5.2 eV, 1.3 at 5.8 eV, 1.2 at 8.0 eV and 1.8 at 9.9 eV.", "The remaining notes are on the crystal's structure and ground state.", "The crystal's relaxation moved far from the starting structure.", "Its volume ends 6% smaller than in the measured structure from which it began. The calculation leaves out thermal and zero-point expansion."]}, "run_times": {"this_property": ["HSE06 single point with band energies (48 atoms, 30 k-points, bands at 8 k-points): 31 s on 32 vCPUs (AMD EPYC).", "r²SCAN+rVV10 single point with independent-particle optics (48 atoms, 48 k-points, 24-point k-mesh for the optics, 176 bands, k·p interpolation between the k-points): 41 s on 16 vCPUs (AMD EPYC).", "r²SCAN+rVV10 single point with independent-particle optics (48 atoms, 48 k-points, 1 k-point for the optics, 65 empty bands): 37 s on 16 vCPUs (AMD EPYC).", "Together these used 37 vCPU-minutes."]}}